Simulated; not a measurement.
{"formula": "K2FeGe3Se8", "space_group": "P2_1", "property": "relaxed structure and ground state", "method": {"name": "BLYP", "program": "dft", "in_general": "The crystal is relaxed with density functional theory in a plane-wave PAW code, using BLYP, a GGA functional, with spin. DFT starts from a learned potential's guess (PET-MAD or PET-OMat) where that lies near the starting structure, and from the starting structure too where the guess goes far. A few collinear magnetic orders are tried wherever a moment survives, and the relaxation keeps the starting symmetry unless such an order lowers it. All this is at 0 K, for perfectly ordered crystals, without zero-point energy, spin–orbit coupling, a Hubbard U or long-range dispersion forces."}, "values": {"volume_Å3_per_atom": 34.75, "density_g_per_cm3": 3.36, "formation_energy_eV_per_atom": -0.569, "band_gap_eV": 0.14, "least_direct_gap_eV": 0.24, "magnetic_order": "ferrimagnetic", "net_spin_moment_μB_per_formula_unit": 0.0, "largest_atomic_spin_moment_μB": 3.16}, "structure": {"cell": {"a": 7.774, "b": 13.605, "c": 18.574, "beta": 97.87}, "sites": [["K", "2a", 0.2372, 0, 0.0784], ["K", "2a", 0.2501, 0.5798, 0.565], ["K", "2a", 0.2449, 0.6561, 0.197], ["K", "2a", 0.2228, 0.9446, 0.6974], ["Fe", "2a", 0.015, 0.3199, 0.0895], ["Fe", "2a", 0.4502, 0.7797, 0.3862], ["Ge", "2a", 0.0486, 0.2635, 0.5981], ["Ge", "2a", 0.2466, 0.2732, 0.9264], ["Ge", "2a", 0.2819, 0.2406, 0.2624], ["Ge", "2a", 0.2753, 0.3222, 0.4288], ["Ge", "2a", 0.3158, 0.3566, 0.7673], ["Ge", "2a", 0.4845, 0.8337, 0.8914], ["Se", "2a", 0.0076, 0.8343, 0.5283], ["Se", "2a", 0.053, 0.1806, 0.1762], ["Se", "2a", 0.0362, 0.7562, 0.0384], ["Se", "2a", 0.0723, 0.4114, 0.679], ["Se", "2a", 0.2075, 0.666, 0.3873], ["Se", "2a", 0.2208, 0.9308, 0.8918], ["Se", "2a", 0.2323, 0.4067, 0.3099], ["Se", "2a", 0.2552, 0.4341, 0.101], ["Se", "2a", 0.265, 0.1884, 0.81], ["Se", "2a", 0.3022, 0.4403, 0.8837], ["Se", "2a", 0.3163, 0.1562, 0.3811], ["Se", "2a", 0.3124, 0.1651, 0.6118], ["Se", "2a", 0.4058, 0.8774, 0.2705], ["Se", "2a", 0.4318, 0.7339, 0.7766], ["Se", "2a", 0.492, 0.8926, 0.4919], ["Se", "2a", 0.4836, 0.2058, 0.0112]], "relaxed_in": "BLYP", "starting_structure": "a calculated one from the Materials Project", "before_relaxation": {"space_group": "P2_1", "cell": {"a": 7.582, "b": 12.625, "c": 17.846, "beta": 95.96}, "sites": [["K", "2a", 0.2229, 0, 0.0796], ["K", "2a", 0.2371, 0.6272, 0.5769], ["K", "2a", 0.2416, 0.6771, 0.2055], ["K", "2a", 0.258, 0.961, 0.6949], ["Fe", "2a", 0.0072, 0.3177, 0.0915], ["Fe", "2a", 0.4475, 0.8212, 0.3933], ["Ge", "2a", 0.0466, 0.2978, 0.5969], ["Ge", "2a", 0.2521, 0.2724, 0.9267], ["Ge", "2a", 0.2663, 0.2475, 0.2649], ["Ge", "2a", 0.2718, 0.3609, 0.4273], ["Ge", "2a", 0.3112, 0.3852, 0.7688], ["Ge", "2a", 0.4876, 0.8374, 0.8935], ["Se", "2a", 0.0084, 0.8927, 0.5247], ["Se", "2a", 0.0278, 0.1772, 0.1863], ["Se", "2a", 0.0289, 0.7333, 0.034], ["Se", "2a", 0.0569, 0.4449, 0.6875], ["Se", "2a", 0.2132, 0.6924, 0.3937], ["Se", "2a", 0.2235, 0.943, 0.8922], ["Se", "2a", 0.2246, 0.4322, 0.2998], ["Se", "2a", 0.2452, 0.4403, 0.0973], ["Se", "2a", 0.2774, 0.1991, 0.8014], ["Se", "2a", 0.2897, 0.4571, 0.894], ["Se", "2a", 0.2993, 0.1762, 0.3925], ["Se", "2a", 0.3161, 0.1976, 0.6], ["Se", "2a", 0.4106, 0.922, 0.2736], ["Se", "2a", 0.4441, 0.7281, 0.7779], ["Se", "2a", 0.4829, 0.9402, 0.5033], ["Se", "2a", 0.4987, 0.2022, 0.0069]]}}, "notes_on_the_results": {"notes": ["Relaxed K₂FeGe₃Se₈: space group P2_1, 56 atoms in the primitive cell, 34.75 Å³ per atom, 3.36 g/cm³", "Neighbours: K1 and K2 have 6 Se at 3.48 to 4.15 Å [more Se from 4.42 Å]. K3 has 7 Se at 3.44 to 4.00 Å [2 more Se at 4.60 to 4.70 Å]. K4 has 6 Se at 3.51 to 3.91 Å [1 more Se at 4.29 Å]. Fe1 and Fe2 have 4 Se at 2.41 to 2.51 Å [FeSe₄ tetrahedron, angles 100 to 114°]. Ge1 and Ge6 have 4 Se at 2.43 to 2.52 Å [GeSe₄ tetrahedron, angles 103 to 113°]. Ge2, Ge3, Ge4 and Ge5 have 4 Se at 2.37 to 2.48 Å [GeSe₄ tetrahedron, angles 96 to 118°]. Se1 and Se9 have 2 Ge at 2.44 to 2.52 Å (83 to 103° apart) and 3 K at 3.67 to 4.15 Å. Se2, Se8, Se12 and Se15 have 1 Ge at 2.37 to 2.43 Å, 1 Fe at 2.41 to 2.48 Å (Ge–Se–Fe 101 to 106°) and 1 K at 3.48 to 3.51 Å. Se3, Se5 and Se6 have 1 Ge at 2.39 to 2.44 Å, 1 Fe at 2.44 to 2.51 Å (Ge–Se–Fe 101 to 108°) and 2 K at 3.44 to 3.70 Å. Se4, Se10, Se11, Se14 and Se16 have 2 Ge at 2.43 to 2.51 Å (83 to 101° apart) and 1 K at 3.52 to 3.70 Å. Se7 has 2 Ge at 2.47 and 2.48 Å (83° apart) and 2 K at 3.56 and 4.00 Å. Se13 has 1 Ge at 2.38 Å, 1 Fe at 2.51 Å (Ge–Se–Fe 100°) and 2 K at 3.47 and 3.99 Å. The shortest Ge–Ge distance is 3.28 Å and Fe–Ge 3.73 Å.", "DFT ends in this structure both from the starting structure and from a learned potential's guess.", "Formation energy: −0.569 eV per atom, from bcc K (space group Im-3m), ferromagnetic bcc Fe (space group Im-3m), Ge (space group Fd-3m) and trigonal Se (space group P3_121).", "Magnetism: ferrimagnetic, with no net moment. Its opposed Fe moments are equal, as in an antiferromagnet, and it counts as ferrimagnetic only because no symmetry relates their sites. Spins are parallel out to 7.99 Å, and opposed in all of the Fe1–Fe2 pairs at 8.71 Å and in all at 9.09 Å. The moments within atomic spheres, whose radii are about 0.4 of each atom's shortest bond and so grow with it, are Fe1 3.16, Fe2 −3.16, Se2 0.06, Se3 0.06, Se5 −0.05, Se6 0.06, Se8 0.08, Se12 −0.08, Se13 −0.06, Se15 −0.07 μB.", "No state is clearly lower than this one, of those found from 28 collinear starts. On the structure relaxed from parallel spins, rougher runs with fewer k-points give the states these energies in meV per Fe, by the share of pairs that are opposed: none of Fe1–Fe1 at 7.56 Å, all of Fe2–Fe2 at 7.99 Å and all of Fe1–Fe2 at 8.71 Å, −3.9; this order (none of Fe1–Fe1 at 7.56 Å, none of Fe2–Fe2 at 7.99 Å and all of Fe1–Fe2 at 8.71 Å), −3.4; all of Fe1–Fe1 at 7.56 Å, all of Fe2–Fe2 at 7.99 Å and none of Fe1–Fe2 at 8.71 Å, −3.4; parallel, 0. With the full k-points, and relaxed only where that promised a gain, this state lies 3.3 meV per Fe below parallel spins. Relaxing this order promised next to no gain, so its structure is the one to which the parallel start relaxed. The list leaves out further states, from −2.7 up.", "Band gap (BLYP): 0.14 eV, indirect, from the zone-boundary point k = (0.5, 0, −0.5) to Γ. Both edges belong to the spin of the negative moments. The least direct gap within one spin is 0.24 eV, at the zone-boundary point k = (0.5, 0, −0.5). Here k is in the reciprocal axes of the conventional cell."]}, "run_times": {"this_calculation": ["The learned potential PET-OMat, first guess at the structure, which DFT may not use (56 atoms): 21 s on 4 vCPUs (AMD EPYC).", "BLYP single point, 40 runs: from 30 s (56 atoms, 8 k-points, light settings) to 4.5 min (112 atoms, 15 k-points, spin-polarised) on 16 vCPUs, summing to 61 min.", "BLYP relaxation, 3 runs (56 atoms, spin-polarised): from 44 s (6 k-points, 2 steps) to 14 min (16 k-points, 8 steps) on 16 vCPUs, summing to 16 min.", "BLYP single point with band energies, 2 runs (56 atoms, 30 k-points, spin-polarised): 3.1 min (bands at 16 k-points) and 7.1 min (bands at 63 k-points) on 16 vCPUs (AMD EPYC).", "Together these used 23 vCPU-hours."]}}